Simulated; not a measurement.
{"formula": "SrIrIn3Ga", "space_group": "Pmma", "property": "plasma frequency and Fermi velocity", "method": {"name": "r²SCAN", "program": "The DFT code and BoltzTraP2 26.3.1", "known_error": "In our tests on 28 metals, its plasma frequencies missed the measured ones by 13% in the median and were mostly too high, most of all in the magnets Fe and FeSn, at 1.7 and 2.6 times the measured."}, "notes": ["BoltzTraP2 interpolated the bands from 858 irreducible k-points. The sums over the Fermi surface are at 300 K, without spin–orbit coupling. The plasma frequency is Drude's, unscreened. All electrons are taken to have one mean free path λ, which isn't calculated. Correlations that make electrons heavier are left out."], "structure": {"cell": {"a": 8.246, "b": 4.381, "c": 7.586}, "sites": [["Sr", "2e", 0.25, 0, 0.3976], ["Ir", "2e", 0.25, 0, 0.8317], ["In", "2f", 0.25, 0.5, 0.0691], ["In", "4j", 0.0632, 0.5, 0.6998], ["Ga", "2a", 0, 0, 0]], "relaxed_in": "r²SCAN", "starting_structure": "a calculated one from the Open Quantum Materials Database"}, "values": {"plasma_frequency_eV": 3.8, "rms_fermi_velocity_1e5_m_per_s": 6.57, "resistivity_times_mean_free_path_1e-16_ohm_m2": 23.4, "lowest_plasma_frequency_eV": 3.1, "highest_plasma_frequency_eV": 4.14, "resistivity_times_mean_free_path_along_best_axis_1e-16_ohm_m2": 19.7, "resistivity_times_mean_free_path_along_worst_axis_1e-16_ohm_m2": 35.6}, "ground_state": {"method": "r²SCAN", "program": "dft", "energy_above_hull_meV_per_atom": 0, "magnetic_order": "none"}, "notes_on_the_results": {"notes": ["The plasma frequency is 4.14 eV along a, 4.08 along b and 3.10 along c, with a root mean square of 3.80. On their own k-mesh, these sums have 0.29 states per eV and atom at the Fermi level.", "The resistivity times λ is 19.7 × 10⁻¹⁶ Ω m² along a, 20.3 along b and 35.6 along c, with a harmonic mean of 23.4."]}, "run_times": {"this_property": ["r²SCAN single point with band energies, 7 runs (12 atoms, 168 k-points): from 12 s (bands at 60 k-points) to 36 s (bands at 858 k-points) on 16 vCPUs (AMD EPYC), summing to 2.7 min.", "BoltzTraP2, band interpolation and Boltzmann transport, 4 runs (12 atoms, 4 bands): from 4 s (60 irreducible k-points) to 7 s (858 irreducible k-points) on 4 vCPUs (AMD EPYC), summing to 19 s.", "Together these used 45 vCPU-minutes."]}}